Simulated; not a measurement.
{"formula": "HgAu2F8", "space_group": "P4/mcc", "property": "lattice thermal conductivity", "of": {"temperature_K": 300}, "method": {"name": "the phonons' Boltzmann equation with three-phonon, four-phonon and isotope scattering, and wave-like tunnelling between branches, on forces from r²SCAN", "program": "The DFT code, phono3py 4.13 and FourPhonon 1.3, with our own scripts for the force constants", "known_error": "In our test of r²SCAN near 300 K on 7 crystals with such strongly damped phonons, it was typically a factor of 1.4 from the measured value, and mostly too low."}, "notes": ["The conductivity is a mean over directions, for the perfect lattice as it is at 0 K, whether or not that survives to this temperature.", "The force constants were fitted to the forces in 62 randomly displaced supercells, with Born charges found by perturbation theory with r²SCAN.", "The strongest bonds set the cubic forces' share, which says little of a loosely held atom.", "The carriers' medians are weighted by the heat that each mode carries, and that of the free path needn't be the product of the other two. These medians follow whichever modes still carry the heat, so more scattering can raise them.", "Branches are counted from the lowest at each wavevector.", "The phonons' mesh has 245 wavevectors, and a listed mode's share of the heat is that of all its equivalent wavevectors together. The modes nearest Γ also stand for the longer waves that the mesh misses, so their shares, and those of the lowest frequencies, depend on the mesh. The four-phonon rates are sampled at random, so the lifetime and share of a mode that is scattered mostly that way can be far off.", "Tunnelling between branches is in the conductivity, and is left out of the shares of the heat and of the medians.", "Wavevectors q are in the reciprocal axes of the conventional cell.", "The values leave out spin–orbit coupling.", "The remaining notes are on the crystal's structure and ground state.", "In our tests on compounds of Rh, Ir, Pd, Pt or Au with oxygen or a halogen, the gap in r²SCAN was typically 30 to 50% narrower than HSE06's, which may itself be too wide.", "With spin–orbit coupling a gap in r²SCAN is usually too narrow, so it needn't be nearer the real one than the gap without."], "caution": "Some of these results are doubtful; see the notes after them.", "structure": {"cell": {"a": 5.786, "c": 10.452}, "sites": [["Hg", "2a", 0, 0, 0.25], ["Au", "4e", 0, 0.5, 0], ["F", "16n", 0.152, 0.3131, 0.1286]], "relaxed_in": "r²SCAN", "starting_structure": "a measured one from the Crystallography Open Database"}, "values": {"conductivity_W_per_m_K": 1.0, "conductivity_by_axis_W_per_m_K": {"a": 0.9, "b": 0.9, "c": 1.3}, "isotopically_pure_conductivity_W_per_m_K": 1.0, "conductivity_in_100_nm_grains_W_per_m_K": 0.91, "conductivity_by_axis_within_one_100_nm_grain_W_per_m_K": {"a": 0.79, "b": 0.79, "c": 1.1}, "frequency_below_which_heat_is_carried_in_100_nm_grains_cm-1": {"50%": 34, "90%": 165}, "percent_of_heat_by_the_lowest_three_branches_in_100_nm_grains": 52, "lattice_thermal_diffusivity_mm2_per_s": 0.47, "isochoric_heat_capacity_MJ_per_m3_K": 2.21, "heat_carriers": {"median_free_path_nm": 11, "median_speed_km_per_s": 1.3, "median_lifetime_ps": 8.2, "percent_of_heat_capacity_that_carries_half_the_heat": 1.0}, "frequency_below_which_heat_is_carried_cm-1": {"50%": 27, "90%": 101}, "percent_of_heat_by_frequency_cm-1": {"0 to 25": 41, "25 to 50": 33, "50 to 75": 13, "75 to 100": 4, "100 to 125": 1, "125 to 150": 0, "150 to 175": 1, "175 to 200": 1, "200 to 225": 1, "225 to 250": 1, "over 250": 4}, "percent_of_heat_by_branch": {"1": 21, "2": 19, "3": 18, "4": 7, "5": 7, "6": 2, "7 to 66": 26}, "modes_that_carry_the_most_heat": [{"branch": 3, "at": "q = (1/7, 0, 0)", "equivalent_wavevectors": 4, "frequency_cm-1": 18, "speed_km_per_s": 2.2, "lifetime_ps": 20, "percent_of_heat": 4.8}, {"branch": 3, "at": "q = (1/7, 0, 1/5)", "equivalent_wavevectors": 8, "frequency_cm-1": 26, "speed_km_per_s": 2.4, "lifetime_ps": 11, "percent_of_heat": 4.8}, {"branch": 1, "at": "q = (1/7, 0, 1/5)", "equivalent_wavevectors": 8, "frequency_cm-1": 15, "speed_km_per_s": 1.4, "lifetime_ps": 30, "percent_of_heat": 4.5}, {"branch": 3, "at": "q = (0, 0, 1/5)", "equivalent_wavevectors": 2, "frequency_cm-1": 18, "speed_km_per_s": 2.8, "lifetime_ps": 27, "percent_of_heat": 3.6}, {"branch": 2, "at": "q = (1/7, 0, 1/5)", "equivalent_wavevectors": 8, "frequency_cm-1": 16, "speed_km_per_s": 1.5, "lifetime_ps": 18, "percent_of_heat": 3.2}, {"branch": 2, "at": "q = (1/7, 0, 0)", "equivalent_wavevectors": 4, "frequency_cm-1": 13, "speed_km_per_s": 1.5, "lifetime_ps": 28, "percent_of_heat": 3.2}, {"branch": 1, "at": "q = (1/7, 0, 0)", "equivalent_wavevectors": 4, "frequency_cm-1": 12, "speed_km_per_s": 1.4, "lifetime_ps": 27, "percent_of_heat": 2.7}, {"branch": 2, "at": "q = (0, 0, 1/5)", "equivalent_wavevectors": 2, "frequency_cm-1": 11, "speed_km_per_s": 1.6, "lifetime_ps": 50, "percent_of_heat": 2.3}], "heat_capacity_weighted_anharmonic_linewidth_percent_of_frequency": 6.4, "that_linewidth_without_four_phonon_scattering_percent": 4.2, "cubic_forces_at_classical_thermal_displacements_percent_of_harmonic": 18, "four_phonon_percent_of_heat_carrying_phonons_scattering": 20, "tunnelling_percent_of_conductivity": 26}, "ground_state": {"method": "r²SCAN", "program": "dft", "energy_above_hull_meV_per_atom": 0, "magnetic_order": "none"}, "notes_on_the_results": {"notes": ["The conductivity would be 25% higher without four-phonon scattering, and unchanged in the relaxation-time approximation.", "Our own correction for the longest sound waves, which phono3py's mesh samples poorly, gives 11% of the conductivity.", "The grains' walls are taken to scatter every phonon. The conductivity in grains includes 0.27 W/(m K) of tunnelling, which was calculated again with the walls' scattering added to the modes' widths. The values by axis within one grain include tunnelling.", "Tunnelling isn't calculated again for the mean values without four-phonon scattering and with one isotope of each element, but is held at 0.27 W/(m K).", "By the fitted force constants, the lowest optical mode at Γ is 39 cm⁻¹, moving the atoms mostly perpendicular to c, with 53% of its kinetic energy on F and 47% on Hg; and the lowest mode of the waves that double the cell, at Z, is 25 cm⁻¹, moving the atoms mostly perpendicular to c, with 48% of its kinetic energy on Au, 28% on Hg and 24% on F. Under 40 cm⁻¹ the fit can be off by tens of cm⁻¹, and can hide a weak instability. A mode can be low because its atoms are heavy, so these shares needn't show which atom is held most loosely.", "At 300 K its phonons are strongly damped. Heat then also shifts their frequencies, which is left out, and can change the value by a third or more.", "A separate calculation of its harmonic spectrum, by frozen waves, found no imaginary mode at its own wavevectors.", "The remaining notes are on the crystal's structure and ground state.", "Learned potentials relaxed some other structures of this formula and put them higher, and DFT didn't calculate them, so one may still be lower."]}, "run_times": {"this_property": ["Drawing of randomly displaced supercells: 2 s on 4 vCPUs (Intel Xeon).", "r²SCAN single point, 52 runs: from 8 s (66 atoms, 4 k-points) to 35 s (110 atoms, 6 k-points) on 16 vCPUs, summing to 17 min.", "r²SCAN single point, 14 runs: from 16 s (66 atoms, 2 k-points) to 26 s (110 atoms, 1 k-point) on 4 vCPUs (AMD EPYC), summing to 4.8 min.", "r²SCAN DFPT permittivity and Born charges with their ground state (22 atoms, 75 k-points, further k-points of its own for the field's response): 36 s on 16 vCPUs (AMD EPYC).", "phono3py and FourPhonon, phonon Boltzmann transport with three-phonon scattering and randomly sampled four-phonon processes, after a fit of force constants to given forces (22 atoms, 245 three-phonon q-points): 2.2 min on 16 vCPUs (AMD EPYC).", "Together these used 5.7 vCPU-hours."]}}